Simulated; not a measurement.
{"formula": "FeSn2", "space_group": "C2/m", "property": "magnetic ground state among collinear orders", "method": {"name": "r²SCAN", "program": "dft", "known_error": "On metals of V to Ni other than oxides and halides in our tests, it told rightly whether a magnet has a net moment or is an antiferromagnet in 82 of 96, made strong magnets' net moments 14% too large on average, and gave moments to 13 of 22 that have no magnetic order. Its competing phases and elements may have used any of our builds. Put on one zero, their energies agreed within 0.13 meV per atom in nine of ten, but about one magnetic run in fifty ended in another state."}, "notes": ["The moments are spins alone, and a site's is that within a sphere whose radius is about 0.4 of its atom's shortest bond.", "A label such as Sn1 counts that element's sites, in the structure's order.", "The values with spin–orbit coupling rest on a further run, with no atom moved and the spins started along c. All the others leave it out.", "Moments that are too large can reverse the polarisation's sign, as they do in iron.", "r²SCAN puts the magnetic metals Cr, Fe and Co too low in energy beside many of their compounds, so one that has been made can seem unstable, most of all where that element is among its competing phases. r²SCAN puts grey tin, the reference for Sn, about 0.1 eV per atom too far below white tin, the metal (against the real difference in Mehl et al., arXiv:2010.07168). So a metal's formation energy can be about 0.1 eV too high for each Sn atom, as our fit to measured intermetallics also finds, with a wide scatter. That changes its energy above the hull only where elemental Sn is a competing phase.", "In our tests r²SCAN made most magnetic metals' net moments too large, a few by over half. A weak moment can be several times too large, and even a large one may not be real."], "caution": "Some of these results are doubtful; see the notes after them.", "values": {"magnetic_order": "ferromagnetic", "kind_of_order_is_decided_in_this_method": false, "net_moment_μB_per_formula_unit": 2.3, "magnetisation_T": 0.42, "site_moments_μB": {"Fe": 2.52, "Sn1": -0.04, "Sn2": -0.05}, "spin_polarisation_at_fermi_level_percent": -18, "with_spin_orbit": {"sizes_of_spin_moments_μB": {"Fe": 2.5}, "net_spin_moment_μB_per_formula_unit": 2.26}, "without_it_on_the_same_k_points": {"sizes_of_spin_moments_μB": {"Fe": 2.51}, "net_spin_moment_μB_per_formula_unit": 2.26}, "list_of_orders": [{"order": "parallel spins", "energy_meV_per_magnetic_atom": 0}, {"order": "spins opposed in none of the Fe–Fe pairs at 2.43 Å, none at 4.59 Å and half at 5.90 Å", "energy_meV_per_magnetic_atom": 5.0}, {"order": "spins opposed in none of the Fe–Fe pairs at 2.43 Å, all at 4.59 Å and none at 5.90 Å", "energy_meV_per_magnetic_atom": 5.9}, {"order": "spins opposed in none of the Fe–Fe pairs at 2.43 Å, none at 4.59 Å and all at 5.90 Å", "energy_meV_per_magnetic_atom": 19.3}, {"order": "spins opposed in all of the Fe–Fe pairs at 2.43 Å, all at 4.59 Å and none at 5.90 Å", "energy_meV_per_magnetic_atom": 257}]}, "measured": ["Measured on FeSn2 (tetragonal, I4/mcm): ordered moment 1.6 μB (for Fe, neutron diffraction)."], "structure": {"cell": {"a": 12.74, "b": 4.055, "c": 5.127, "beta": 104.76}, "sites": [["Fe", "4i", 0.2184, 0, 0.3733], ["Sn", "4i", 0.1643, 0, 0.8366], ["Sn", "4i", 0.4308, 0, 0.7009]], "relaxed_in": "r²SCAN", "starting_structure": "a calculated one from the Alexandria database"}, "ground_state": {"method": "r²SCAN", "program": "dft", "energy_above_hull_meV_per_atom": 196}, "notes_on_the_results": {"notes": ["By their coarse meshes of k-points, the list's energies can be several meV off.", "The polarisation is averaged over about 0.1 eV, and is negative since it favours the minority spin.", "Another structure of this formula, a measured one (COD 8102963) in space group I4/mcm, lies 71 meV per atom below the crystal.", "The magnetic order is undecided, since the lowest states are too close to rank with confidence. One of them has opposed spins and no net moment, and the values are for another.", "This is the lowest state found from 14 collinear starts. The list's distances and energies, per Fe, are from rougher runs with fewer k-points, on the structure relaxed from parallel spins. With the two compared states relaxed and with the full k-points, the best other state (spins opposed in none of the pairs at 2.43 Å, all at 4.59 Å and none at 5.90 Å) lies 0.7 meV per Fe higher. The list leaves out further states, from +23 up."]}}